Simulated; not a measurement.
{"formula": "C11H17N5O", "space_group": "P-1", "property": "Bader charges", "method": {"name": "r²SCAN+rVV10, with Bader's analysis of the density", "program": "our DFT code", "known_error": "In our tests on over 100 crystals, our DFT code's and VASP's mean charges of an element differed by 0.01 e in the median, and by about 0.3 e at most, in perchlorates, where our DFT code's match a calculation with all the electrons."}, "notes": ["Sites are numbered by element in the order of the structure's list, and are given only where an element's atoms differ by 0.05 e or more.", "A Bader charge is not an oxidation state: in a salt it's usually smaller, and in an alloy it also counts how the atoms share the space.", "Our own script averages the atoms' charges, and gives any maximum of the density on a bond between two like atoms of a non-metal or metalloid to those atoms.", "The remaining notes are on the crystal's structure and ground state.", "In a crystal of molecules, the gap in r²SCAN+rVV10 was typically 35 to 45% narrower than by G₀W₀ in our tests."], "values": {"mean_charges_e": {"C": 0.31, "H": 0.06, "O": -1.27, "N": -0.62}, "charges_of_unlike_sites_e": {"C1": 0.01, "C2": 0.34, "C3": 0.03, "C4": 1.05, "C5": 0.41, "C6": 0.02, "C7": 0.01, "C8": 0.03, "C9": 0.02, "C10": 1.51, "C11": -0.03, "H1": 0.03, "H2": 0.08, "H3": 0.05, "H4": 0.0, "H5": 0.03, "H6": -0.01, "H7": 0.07, "H8": 0.01, "H9": 0.01, "H10": 0.52, "H11": 0.05, "H12": 0.01, "H13": 0.03, "H14": 0.0, "H15": 0.11, "H16": -0.01, "H17": -0.02, "N1": -0.87, "N2": -0.11, "N3": -0.11, "N4": -0.71, "N5": -1.3}, "mean_basin_volumes_Å3": {"C": 7.7, "H": 6.3, "O": 18.2, "N": 12.4}}, "structure": {"cell": {"a": 6.45, "b": 9.136, "c": 10.406, "alpha": 65.62, "beta": 81.66, "gamma": 89.25}, "sites": [["C", "2i", 0.0016, 0.3465, 0.2216], ["C", "2i", 0.0848, 0.1987, 0.2017], ["C", "2i", 0.1472, 0.4016, 0.2981], ["C", "2i", 0.1602, 0.9938, 0.836], ["C", "2i", 0.1881, 0.1316, 0.6915], ["C", "2i", 0.2872, 0.284, 0.692], ["C", "2i", 0.3079, 0.2314, 0.1202], ["C", "2i", 0.3728, 0.4322, 0.2208], ["C", "2i", 0.4527, 0.2866, 0.1965], ["C", "2i", 0.4598, 0.8441, 0.4139], ["C", "2i", 0.4766, 0.7338, 0.3383], ["H", "2i", 0.0069, 0.5567, 0.8833], ["H", "2i", 0.0387, 0.1532, 0.6503], ["H", "2i", 0.0818, 0.0976, 0.3061], ["H", "2i", 0.0897, 0.5113, 0.3061], ["H", "2i", 0.1561, 0.6819, 0.717], ["H", "2i", 0.1412, 0.3089, 0.4071], ["H", "2i", 0.2364, 0.2948, 0.7918], ["H", "2i", 0.2375, 0.3883, 0.605], ["H", "2i", 0.3041, 0.3258, 0.0131], ["H", "2i", 0.3221, 0.0103, 0.5563], ["H", "2i", 0.3628, 0.1244, 0.1062], ["H", "2i", 0.3793, 0.5365, 0.1181], ["H", "2i", 0.3865, 0.621, 0.4054], ["H", "2i", 0.3905, 0.685, 0.8662], ["H", "2i", 0.4065, 0.7894, 0.2404], ["H", "2i", 0.4666, 0.1878, 0.2995], ["H", "2i", 0.4763, 0.4634, 0.2813], ["O", "2i", 0.2961, 0.8747, 0.4742], ["N", "2i", 0.0509, 0.8541, 0.8745], ["N", "2i", 0.0742, 0.7581, 0.0092], ["N", "2i", 0.1947, 0.8379, 0.0496], ["N", "2i", 0.2516, 0.9848, 0.9446], ["N", "2i", 0.347, 0.0949, 0.595]], "relaxed_in": "r²SCAN+rVV10", "starting_structure": "a measured one from the Crystallography Open Database"}, "ground_state": {"method": "r²SCAN+rVV10", "program": "our DFT code", "energy_above_hull_meV_per_atom": 177, "magnetic_order": "none"}, "run_times": {"this_property": ["Our DFT code, r²SCAN+rVV10 single point with Bader charges (68 atoms, 80 k-points): 30 s on 16 vCPUs (AMD EPYC)."]}}